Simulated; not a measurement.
{"formula": "SrCuScTeSe2", "space_group": "Cmcm", "property": "spin–orbit splittings at the band edges", "method": {"name": "r²SCAN with spin–orbit coupling", "program": "dft", "known_error": "In our tests on 11 semiconductors with no atom heavier than tellurium, r²SCAN's split-off energies were typically 5% under the measured ones (in Carrier and Wei, arXiv:cond-mat/0403409), while its gaps are usually too narrow, and its spin splittings have had only one test against measurement (Sakano et al., arXiv:1205.3005)."}, "notes": ["The bands, and so the gap, were made self-consistent with spin–orbit coupling, with no atom moved.", "The crystal has an inversion, which with time reversal keeps every level twofold, so no band's spins are split.", "Coordinates of k are in the reciprocal axes of the conventional cell.", "The remaining notes are on the crystal's structure and ground state.", "r²SCAN+rVV10 puts Cu's and Ag's filled d levels too high, so such a compound's gap is typically 0.6 to 1.1 eV too narrow, and can close.", "With spin–orbit coupling a gap in r²SCAN+rVV10 is usually too narrow, so it needn't be nearer the real one than the gap without."], "caution": "Some of these results are doubtful; see the notes after them.", "values": {"r²SCAN_gap_without_the_coupling_eV": 0.65, "r²SCAN_gap_with_the_coupling_eV": 0.55, "valence_top_at": "Γ", "conduction_bottom_at": "zone-boundary point k = (0, 1, 0)", "valence_spin_splitting_meV": 0, "valence_spin_splitting_coefficient_α_eV_Å": 0, "conduction_spin_splitting_meV": 0, "conduction_spin_splitting_coefficient_α_eV_Å": 0}, "structure": {"cell": {"a": 4.031, "b": 13.808, "c": 10.634}, "sites": [["Sr", "4c", 0, 0.2247, 0.25], ["Cu", "4c", 0, 0.5288, 0.25], ["Sc", "4a", 0, 0, 0], ["Te", "4c", 0, 0.9123, 0.25], ["Se", "8f", 0, 0.3724, 0.5618]], "relaxed_in": "r²SCAN+rVV10", "starting_structure": "a calculated one from the Open Quantum Materials Database"}, "ground_state": {"method": "r²SCAN+rVV10", "program": "dft", "energy_above_hull_meV_per_atom": 51, "magnetic_order": "none"}, "notes_on_the_results": {"notes": ["Without the coupling, the valence edge at Γ has three levels within 695 meV. With it, the second pair of levels there lies 304 meV lower than the first, and the third 858 meV lower. The closest fit to one threefold level has a split-off energy of 421 meV. That doesn't count as a value, since levels so far apart may be unrelated, and fit by chance.", "Without the coupling, the conduction edge isn't a threefold level that lies clear of the other bands, so it gets no split-off energy."]}, "run_times": {"this_property": ["r²SCAN single point, 2 runs (12 atoms): 11 s (48 k-points) and 27 s (144 k-points) on 4 vCPUs (AMD EPYC).", "r²SCAN single point with band energies (12 atoms, 96 k-points, bands at 99 k-points): 13 s on 16 vCPUs (AMD EPYC).", "r²SCAN single point with band energies (12 atoms, 96 k-points, bands at 8 k-points): 17 s on 4 vCPUs (AMD EPYC).", "r²SCAN+SOC single point with band energies (12 atoms, 81 k-points, with a search for the band edges over many further k-points): 22 s on 16 vCPUs (AMD EPYC).", "Together these used 13 vCPU-minutes."]}}